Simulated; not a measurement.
{"formula": "FePt4Cu3", "space_group": "P4/mmm", "property": "plasma frequency and Fermi velocity", "method": {"name": "r²SCAN", "program": "The DFT code and BoltzTraP2 26.3.1", "known_error": "In our tests on 28 metals, its plasma frequencies missed the measured ones by 13% in the median and were mostly too high, most of all in the magnets Fe and FeSn, at 1.7 and 2.6 times the measured."}, "notes": ["BoltzTraP2 interpolated the bands from 810 irreducible k-points. The sums over the Fermi surface are at 300 K, without spin–orbit coupling. The plasma frequency is Drude's, unscreened. All electrons are taken to have one mean free path λ, which isn't calculated. Correlations that make electrons heavier are left out.", "These are the figures of the magnetic order that is given, and can change much with that order.", "The remaining notes are on the crystal's structure and ground state.", "r²SCAN can give a metal moments that are too large, or that the real one lacks, and can choose the wrong order."], "caution": "The crystal's structure or ground state is in some doubt; see the notes after the results.", "structure": {"cell": {"a": 3.918, "c": 7.075}, "sites": [["Fe", "1a", 0, 0, 0], ["Pt", "4i", 0, 0.5, 0.2483], ["Cu", "1b", 0, 0, 0.5], ["Cu", "1c", 0.5, 0.5, 0], ["Cu", "1d", 0.5, 0.5, 0.5]], "relaxed_in": "r²SCAN", "starting_structure": "a calculated one from the Alexandria database"}, "values": {"plasma_frequency_eV": 5.72, "rms_fermi_velocity_1e5_m_per_s": 7.59, "resistivity_times_mean_free_path_1e-16_ohm_m2": 12.2, "lowest_plasma_frequency_eV": 5.31, "highest_plasma_frequency_eV": 5.92, "resistivity_times_mean_free_path_along_best_axis_1e-16_ohm_m2": 11.2, "resistivity_times_mean_free_path_along_worst_axis_1e-16_ohm_m2": 14.7, "spin_polarisation_of_current_percent": 54}, "ground_state": {"method": "r²SCAN", "program": "dft", "energy_above_hull_meV_per_atom": 0, "magnetic_order": "ferromagnetic"}, "notes_on_the_results": {"notes": ["The plasma frequency is 5.92 eV in the ab plane and 5.31 along c, with a root mean square of 5.72.", "The resistivity times λ is 11.2 × 10⁻¹⁶ Ω m² in the ab plane and 14.7 along c, with a harmonic mean of 12.2.", "The mean plasma frequency is 5.02 eV for the majority spin and 2.74 eV for the minority spin, which add in squares. In these sums the two spins have 0.17 and 0.12 states per eV and atom, with root-mean-square velocities of 8.76 and 5.60 × 10⁵ m/s. With one relaxation time, the current's spin polarisation is 54%, in favour of the majority spin.", "The remaining notes are on the crystal's structure and ground state.", "The crystal's relaxation moved far from the starting structure.", "The crystal's relaxation began in space group Pmma with 16 atoms in the primitive cell, and ended within 0.03 Å of the higher symmetry of space group P4/mmm."]}, "run_times": {"this_property": ["r²SCAN single point with band energies, 6 runs (8 atoms, 810 k-points, spin-polarised): from 20 s (bands at 125 k-points) to 42 s (bands at 320 k-points) on 16 vCPUs (Intel Xeon), summing to 3.2 min.", "BoltzTraP2, band interpolation and Boltzmann transport, 3 runs (8 atoms, 16 bands): from 43 s (125 irreducible k-points) to 52 s (810 irreducible k-points) on 4 vCPUs (AMD EPYC), summing to 2.3 min.", "Together these used 60 vCPU-minutes."]}}